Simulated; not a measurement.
{"formula": "AlGe", "space_group": "Imm2", "property": "optical response and colour of a metal", "method": {"name": "r²SCAN", "program": "dft", "known_error": "In our tests on 21 metals, its reflectance near 633 nm missed the measured one by 4 percentage points in the median, but by 19 to 28 in copper, TiN and AuAl₂, and in an earlier test by 38 in VN."}, "notes": ["The spectrum is that of independent particles, without local fields or spin–orbit coupling. The free electrons' damping isn't calculated, but taken as 0.1 eV. The transitions between bands are smeared by 0.1 eV, and their lifetimes, which would smooth peaks and dips, are left out.", "A reflectance is a flat surface's at normal incidence, and the colour is that of its mirror reflection in daylight. They and ε are means over polarisations. The film is free-standing and has that mean ε, and the sunlight is AM1.5G. The sphere is far smaller than the wavelength, and a value for a range is a mean over photon energy. The dip is the lowest clear local minimum from 390 to 750 nm, and its place is only rough.", "The lowest plasmon is taken as the first energy at which ε₁ rises through zero with an ε₂ under 2, or under 5 if that zero is sharp. The strongest peak of energy loss can lie far higher. Over 8 eV ε₁ often grazes zero, so the plasmon can be many eV wide, and another zero could have counted. Its energy hasn't been tested against measurement."], "structure": {"cell": {"a": 3.026, "b": 4.273, "c": 6.696}, "sites": [["Al", "2a", 0, 0, 0], ["Ge", "2b", 0, 0.5, 0.1896]], "relaxed_in": "r²SCAN", "starting_structure": "a calculated one from the Alexandria database"}, "values": {"unscreened_plasma_energy_of_free_electrons_eV": 5.65, "least_unscreened_plasma_energy_over_polarisations_eV": 1.85, "polarisation_of_plasmon_and_onset": "along a", "lowest_plasmon_eV": 15.2, "interband_onset_eV": null, "reflectance_percent": {"450 nm": 44, "550 nm": 42, "633 nm": 53, "650 nm": 54}, "permittivity_at_633_nm": {"ε1": 8.7, "ε2": 6.7}, "dip_in_reflectance": {"wavelength_nm": 550, "reflectance_percent": 42}, "interband_ε2": {"0.5 eV": 2.3, "0.75 eV": 2.9, "1 eV": 4.3, "1.25 eV": 3.3, "1.5 eV": 4.8, "2 eV": 6.3, "3 eV": 20, "5 eV": 8.2}, "colour_CIELAB": {"L*": 73, "a*": 7, "b*": 0, "C*": 7}, "sunlight_absorbed_by_an_opaque_piece_percent": 48, "daylight_through_a_10_nm_film_percent": 39, "width_of_hyperbolic_range_eV": 1.6, "absorption_of_a_small_sphere_in_water_um2_per_um3": {"400 to 700 nm": 9.4, "700 to 1350 nm": 1.5}, "mean_interband_ε2_from_800_to_2500_nm": 3.5}, "ground_state": {"method": "r²SCAN", "program": "dft", "energy_above_hull_meV_per_atom": 70, "magnetic_order": "none"}, "notes_on_the_results": {"notes": ["The free electrons' plasma energy is 5.65 eV (9.1 along a, 3.0 along b and 1.8 along c). The plasmon is given for light polarised along a, where the crystal conducts best. That polarisation's ε₁ first rises through zero at 2.46 eV, but with an ε₂ of 10 that is too damped to count as a plasmon. The lowest zero that is sharp, or has little loss, is the plasmon at 15.20 eV.", "Up to 8 eV, the mean ε₂ of the transitions between bands has a local peak of 38 at 3.3 eV. For light polarised along a, the ε₂ of the transitions between bands is already over 1 at 0.3 eV, the lowest energy that is looked at, so no onset is given. A clear window, in which it stays under 1 just above the plasmon, is looked for only where the plasmon lies under 5 eV.", "At 633 nm, by axis, ε is −9.7 + 5.0i along a, 13 + 9.2i along b and 23 + 5.8i along c. Depending on the polarisation, it reflects 77% along a, 38% along b and 44% along c, a contrast of 39 points.", "Between 0.5 and 5 eV, a small sphere of it in water absorbs with its most prominent peak at 2.13 eV, where its cross-section for each volume is 16 μm² per μm³ and ε is −4.2 + 5.5i for the polarisation that absorbs most. By 5 eV that cross-section has risen further, to 59. The sphere's plasmon needs ε₁ near −3.5 and a small ε₂.", "From 0.49 eV to 2.09 eV the crystal is hyperbolic: ε₁ is negative for one polarisation and positive for another, and in both larger in size than ε₂. The loss matters least at 0.69 eV, where ε is −156 + 30i along a, −3.1 + 4.3i along b and 11 + 2.1i along c. Its lower end is set by the positive ε₁, and just beyond it ε is 3.3 + 3.8i along c. Its upper end is set by the negative ε₁, and just beyond it ε is −5.2 + 5.2i along a."]}, "run_times": {"this_property": ["r²SCAN single point with independent-particle optics (2 atoms, 1,536 k-points, 768-point k-mesh for the optics, 23 bands, k·p interpolation between the k-points): 27 s on 4 vCPUs (AMD EPYC)."]}}